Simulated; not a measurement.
{"formula": "BaPt4Sn2", "space_group": "I4/mcm", "property": "electric field gradients and quadrupole couplings", "method": {"name": "r²SCAN", "program": "dft", "known_error": "These runs use's own PAW data, which differ from the ground state's."}, "notes": ["The gradients are for atoms at rest. Vzz is the tensor's principal value of largest size. A coupling is the size of eQVzz/h, for the isotope's tabulated quadrupole moment Q (Stone, IAEA, INDC(NDS)-0833, 2021).", "Spin–orbit coupling is left out, which can move the gradients at and beside Pt and Sn. In our tests it moved some heavy elements' by next to nothing, and Bi's in Bi₂Se₃ by over half.", "We haven't compared a gradient at Pt with measurement, so the known error doesn't cover it."], "caution": "Some of these results are doubtful; see the notes after them.", "values": {"sites": {"Ba": {"Vzz_1e21_V_per_m2": 23.7, "asymmetry": 0.0, "isotope": "137Ba", "quadrupole_coupling_size_MHz": 135, "highest_NQR_line_MHz": 67.7}, "Pt": {"Vzz_1e21_V_per_m2": -15.3, "asymmetry": 0.99}, "Sn": {"Vzz_1e21_V_per_m2": 10.2, "asymmetry": 0.88}}}, "structure": {"cell": {"a": 8.403, "c": 8.382}, "sites": [["Ba", "4a", 0, 0, 0.25], ["Pt", "16l", 0.1479, 0.6479, 0.1629], ["Sn", "8h", 0.3518, 0.8518, 0]], "relaxed_in": "r²SCAN", "starting_structure": "a calculated one from the Alexandria database"}, "ground_state": {"method": "r²SCAN", "program": "dft", "energy_above_hull_meV_per_atom": 90, "magnetic_order": "none"}, "notes_on_the_results": {"notes": ["By Löwdin's projections in the DFT code, Pt's d orbitals hold 9.13 electrons, and dxy + dx²−y² − (dxz + dyz)/2 − dz² is +0.05, with z along the axis of Vzz. These counts move charge from anions to cations, so they compare only between sites with like neighbours, and to about 0.03 electron. A positive imbalance makes Vzz more positive, but uneven p orbitals, which aren't counted, often outweigh it.", "The gradient at Pt is what is left of large parts that cancel.", "At Ba and Sn, a coarser mesh of k-points may change the gradient by up to a quarter, or by 0.04 × 10²¹ V/m² where it is small.", "Where the asymmetry is near 1, Vzz's sign and axis say little."]}, "run_times": {"this_property": ["r²SCAN single point with electric field gradients (14 atoms, 9×9×9 k-mesh): 1.8 min on 4 vCPUs (Intel Xeon).", "r²SCAN single point with electric field gradients on a coarser k-mesh as a check (14 atoms, 7×7×7 k-mesh): 34 s on 4 vCPUs (Intel Xeon).", "r²SCAN single point (14 atoms, 7×7×7 k-mesh): 49 s on 4 vCPUs (Intel Xeon).", "Together these used 13 vCPU-minutes."]}}